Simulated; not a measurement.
{"formula": "C14H9CuN6S", "space_group": "Ama2", "property": "electric field gradients and quadrupole couplings", "method": {"name": "r²SCAN+rVV10", "program": "dft", "known_error": "In our tests on 74 crystals, 83 quadrupole couplings of various elements lay typically 10% from the measured ones, and within 25% four times in five, though small ones can be far off."}, "notes": ["The gradients are for atoms at rest. Vzz is the tensor's principal value of largest size. A coupling is the size of eQVzz/h, for the isotope's tabulated quadrupole moment Q (Stone, IAEA, INDC(NDS)-0833, 2021). A site's number counts its element's sites in the structure's order.", "Our tests had no ²H, and no ¹⁴N in a molecule. Where water or a CH₃, NH₃ or NH₄ group turns, a measured coupling is an average, and can be far smaller.", "The remaining notes are on the crystal's structure and ground state.", "r²SCAN+rVV10 puts Cu's and Ag's filled d levels too high, so such a compound's gap is typically 0.6 to 1.1 eV too narrow, and can close."], "caution": "Some of these results are doubtful; see the notes after them.", "structure": {"cell": {"a": 20.461, "b": 8.796, "c": 7.277}, "sites": [["Cu", "4b", 0.25, 0.0034, 0.0085], ["C", "4a", 0, 0, 0.149], ["C", "4b", 0.25, 0.1745, 0.6526], ["C", "8c", 0.0385, 0.4078, 0.3827], ["C", "8c", 0.083, 0.3053, 0.2838], ["C", "8c", 0.092, 0.3148, 0.0939], ["C", "8c", 0.1184, 0.1953, 0.3793], ["C", "8c", 0.1368, 0.2201, 0.0095], ["C", "8c", 0.1614, 0.1034, 0.2839], ["N", "4a", 0, 0, 0.7847], ["N", "4b", 0.25, 0.3045, 0.6156], ["N", "8c", 0.0397, 0.4021, 0.5671], ["N", "8c", 0.172, 0.1164, 0.1024], ["H", "4a", 0, 0, 0.2984], ["H", "8c", 0.0651, 0.3975, 0.014], ["H", "8c", 0.1128, 0.1828, 0.5263], ["H", "8c", 0.1461, 0.2277, 0.863], ["H", "8c", 0.1892, 0.0163, 0.3546], ["S", "4b", 0.25, -0.0078, 0.6972]], "relaxed_in": "r²SCAN+rVV10", "starting_structure": "a measured one from the Crystallography Open Database"}, "values": {"sites": {"Cu": {"Vzz_1e21_V_per_m2": -3.34, "asymmetry": 0.69, "Vzz_axis": "at 31° to its shortest bond (to N)", "isotope": "63Cu", "quadrupole_coupling_size_MHz": 17.8, "highest_NQR_line_MHz": 9.56}, "C1": {"Vzz_1e21_V_per_m2": 3.77, "asymmetry": 0.49}, "C2": {"Vzz_1e21_V_per_m2": -2.93, "asymmetry": 0.05}, "C3": {"Vzz_1e21_V_per_m2": 3.36, "asymmetry": 0.46}, "C4": {"Vzz_1e21_V_per_m2": 2.88, "asymmetry": 0.46}, "C5": {"Vzz_1e21_V_per_m2": 3.1, "asymmetry": 0.09}, "C6": {"Vzz_1e21_V_per_m2": 3.32, "asymmetry": 0.1}, "C7": {"Vzz_1e21_V_per_m2": 2.79, "asymmetry": 0.85}, "C8": {"Vzz_1e21_V_per_m2": 2.96, "asymmetry": 0.85}, "N1": {"Vzz_1e21_V_per_m2": -9.16, "asymmetry": 0.21, "isotope": "14N", "quadrupole_coupling_size_MHz": 4.53, "highest_NQR_line_MHz": 3.63}, "N2": {"Vzz_1e21_V_per_m2": -3.09, "asymmetry": 0.26, "isotope": "14N", "quadrupole_coupling_size_MHz": 1.53, "highest_NQR_line_MHz": 1.24}, "N3": {"Vzz_1e21_V_per_m2": -9.06, "asymmetry": 0.24, "isotope": "14N", "quadrupole_coupling_size_MHz": 4.48, "highest_NQR_line_MHz": 3.63}, "N4": {"Vzz_1e21_V_per_m2": -7.42, "asymmetry": 0.31, "isotope": "14N", "quadrupole_coupling_size_MHz": 3.67, "highest_NQR_line_MHz": 3.04}, "H1": {"Vzz_1e21_V_per_m2": 2.77, "asymmetry": 0.07, "isotope": "2H", "quadrupole_coupling_size_MHz": 0.192, "highest_NQR_line_MHz": 0.147}, "H2": {"Vzz_1e21_V_per_m2": 2.93, "asymmetry": 0.04, "isotope": "2H", "quadrupole_coupling_size_MHz": 0.203, "highest_NQR_line_MHz": 0.154}, "H3": {"Vzz_1e21_V_per_m2": 2.88, "asymmetry": 0.04, "isotope": "2H", "quadrupole_coupling_size_MHz": 0.199, "highest_NQR_line_MHz": 0.151}, "H4": {"Vzz_1e21_V_per_m2": 2.8, "asymmetry": 0.07, "isotope": "2H", "quadrupole_coupling_size_MHz": 0.193, "highest_NQR_line_MHz": 0.148}, "H5": {"Vzz_1e21_V_per_m2": 2.74, "asymmetry": 0.07, "isotope": "2H", "quadrupole_coupling_size_MHz": 0.19, "highest_NQR_line_MHz": 0.146}, "S": {"Vzz_1e21_V_per_m2": 21.2, "asymmetry": 0.23, "isotope": "33S", "quadrupole_coupling_size_MHz": 35.6, "highest_NQR_line_MHz": 17.9}}}, "ground_state": {"method": "r²SCAN+rVV10", "program": "dft", "energy_above_hull_meV_per_atom": 235, "magnetic_order": "none"}, "notes_on_the_results": {"notes": ["By Löwdin's projections, Cu's d orbitals hold 9.66 electrons, and dxy + dx²−y² − (dxz + dyz)/2 − dz² is −0.09, with z along the axis of Vzz. These counts move charge from anions to cations, so they compare only between sites with like neighbours, and to about 0.03 electron. A positive imbalance makes Vzz more positive, but uneven p orbitals, which aren't counted, often outweigh it.", "Where the asymmetry is near 1, Vzz's sign and axis say little."]}, "run_times": {"this_property": ["r²SCAN+rVV10 single point with electric field gradients (62 atoms, 72 k-points): 39 s on 16 vCPUs (AMD EPYC).", "r²SCAN+rVV10 single point (62 atoms, 72 k-points): 67 s on 16 vCPUs (AMD EPYC).", "Together these used 28 vCPU-minutes."]}}